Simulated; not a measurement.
{"formula": "PtI2", "space_group": "P2_1/c", "property": "band gap", "method": {"name": "HSE06, without phonons or spin–orbit coupling, but for the values that name the coupling", "program": "our DFT code", "known_error": "In our tests on nine compounds of Pd, Pt or Ir without moments, none an oxide, fluoride or chloride, HSE06 missed the measured gap by 0.3 eV on average, either way."}, "notes": ["HSE06's band edges were sought on its k-mesh, at points where the ground state's bands lie at or near their edges, and where its own levels pointed to a narrower gap. So a place that symmetry doesn't fix is usually taken from those bands, and is only rough.", "The change that spin–orbit coupling makes to the gap is from HSE06 made self-consistent with it.", "Coordinates of k are in the reciprocal axes of the conventional cell."], "caution": "The crystal's structure or ground state is in some doubt; see the notes after the results.", "values": {"band_gap_eV": 1.99, "gap_type": "indirect, but nearly direct", "valence_top_at": "near k = (0.12, 0.04, −0.46)", "conduction_bottom_at": "near k = (0.03, 0, −0.49)", "least_direct_gap_eV": 2.01, "least_direct_gap_at": "near k = (0.06, 0.07, −0.46)", "band_gap_with_spin_orbit_eV": 1.88, "least_direct_gap_with_spin_orbit_eV": 1.91}, "structure": {"cell": {"a": 6.662, "b": 8.663, "c": 6.909, "beta": 103.15}, "sites": [["Pt", "4e", 0.2382, 0.1272, 0.4974], ["I", "4e", 0.0156, 0.5834, 0.7717], ["I", "4e", 0.4616, 0.1687, 0.2349]], "relaxed_in": "r²SCAN+rVV10", "starting_structure": "a calculated one from the Materials Project"}, "ground_state": {"method": "r²SCAN+rVV10", "program": "our DFT code", "energy_above_hull_meV_per_atom": 16, "band_gap_eV": 1.3, "band_gap_with_spin_orbit_eV": 1.18, "magnetic_order": "none"}, "notes_on_the_results": {"notes": ["At their nearest, the two edges' k-points lie 0.09 Å⁻¹ apart.", "The remaining notes are on the crystal's structure and ground state.", "Only estimates put some other structures of this formula higher, so one may still be lower. They rest partly on a stored DFT result in VASP's r²SCAN, shifted by a fit to the scale of our DFT code's r²SCAN+rVV10, and partly on a structure that a learned potential relaxed, and DFT didn't."]}, "run_times": {"this_property": ["Our DFT code, HSE06 single point with band energies (12 atoms, 40 k-points, bands at 9 k-points): 36 s on 32 vCPUs (AMD EPYC).", "Our DFT code, HSE06 single point with band energies (12 atoms, 12 k-points, bands at 4 k-points): 32 s on 16 vCPUs (AMD EPYC).", "Our DFT code, HSE06+SOC single point with band energies (12 atoms, 12 k-points, bands at 4 k-points): 2.1 min on 32 vCPUs (AMD EPYC).", "Together these used 95 vCPU-minutes."]}}